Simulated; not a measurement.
{"material": "amorphous P₀.₇Ti₀.₃O₂.₃₅ on Ge₇Sn", "family": "amorphous insulators on silicon, germanium and other cubic channels", "design": {"channel": "Ge7Sn", "host": "P", "guest": "Ti", "share": 0.3, "nitrogen": 0}, "what": "band alignment of amorphous P₀.₇Ti₀.₃O₂.₃₅ and Ge₇Sn(001), as the mean of 10 stacks", "method": "A stack is periodic, with two abrupt interfaces on Ge₇Sn(001), and has no native oxide, interlayer, hydrogen or fixed charge. The insulator has just enough extra anions to take the electrons of the faces' cut bonds. The channel is an unstrained, ordered cell of eight atoms, and not a random alloy. The insulator was melted and quenched between the faces by the learned potential PET-MAD, with every mass set to 25 u, under restraints that keep the channel whole, its back bonds free of anions, the anions apart and the film unpolarised. Then r²SCAN relaxed it for up to about eight steps at one k-point, with the channel's inner planes held, and lined up the two sides by the potentials at their atoms. The insulator's edges are medians over 6 cells of the glass alone, which PET-MAD quenched and r²SCAN relaxed. They are from PBE0 with 1/ε∞ of exact exchange, in one snapshot of PET-MAD's zero-point and 300 K vibrations. The channel's edges are HSE06's at r²SCAN's lattice, with the valence edge raised as spin–orbit coupling raises r²SCAN's. The code is our DFT code, but for the channel's lattice and spin–orbit shift and the glass's ε∞, which are VASP's. The optical permittivity is from r²SCAN in VASP.", "check_against_measurements": {"summary": "This method failed its check, against internal photoemission from one group on 12 channels and photoemission from seven groups on silicon. Between channels, a change in the insulator's conduction edge over the channel's valence edge was 0.68 eV off (root mean square), where 0.5 was allowed and predicting no change gives 0.70. A change of insulator was 0.69 eV off for electrons, against 0.64, and 0.87 for holes, against 0.92. Without silica, both were about twice as far off as predicting no change. Against internal photoemission, the conduction edges of insulators other than silica lay 0.5 eV too low on silicon, on average, and 0.5 eV too high on germanium. Barriers for holes were 0.7 eV too high on average, and Al₂O₃'s and HfO₂'s on silicon 0.9 to 2.3 eV too high. Nine of the alloy channels weren't compared, SiGe among them. The channel's gap, which the barrier for electrons subtracts, is unchecked, as are the density, the permittivity and the bonds.", "properties": {}}, "caveats": ["The potential feels no long-range field, and it sets where the ions near the interface end up, and so the interface's dipole. Melting eight pairs again in r²SCAN moved their mean barriers by up to 0.7 eV, and the standard errors leave that out.", "A stack has a gap if r²SCAN gives it over 0.3 eV at its one k-point. The others are averaged in, and the mean is unsound if they are the majority.", "By our own rule, a cell is partly crystallised if its cations' strongest Bragg peak is over half a perfect crystal's. Glassy ones have 0.15 to 0.4 of it, and some lie between.", "The hybrid's gaps of these glasses can miss those of real films by about 2 eV either way. Silica's is 9.9 eV against a measured 8.9 (Afanas'ev and Stesmans, 2000)."], "caution": "Some of these results are doubtful; see the notes after them.", "percent_of_stacks_with_a_gap": 40.0, "channel_gap_ev": 0.019, "values": {"electron_barrier_ev": null, "hole_barrier_ev": null, "insulator_gap_ev": 6.182, "density_g_cm3": 2.328, "optical_permittivity": 2.653}, "standard_errors_of_sampling": {"electron_barrier_ev": 0.151, "hole_barrier_ev": 0.155, "insulator_gap_ev": 0.085, "density_g_cm3": 0.056, "optical_permittivity": 0.068}, "standard_deviation_between_stacks_ev": 0.461, "with_the_glass_edges_from": {"r2scan": {"electron_barrier_ev": null, "hole_barrier_ev": null}, "hse06": {"electron_barrier_ev": null, "hole_barrier_ev": null}, "dielectric_dependent_pbe0_at_rest": {"electron_barrier_ev": null, "hole_barrier_ev": null}}, "partly_crystallised_but_counted_with_the_rest": {"stacks": "0 of 10", "cells_of_the_glass": "0 of 6"}, "definitions": "The barrier for holes is the channel's valence edge less the insulator's, and that for electrons is the insulator's conduction edge less the channel's. By our own rule, the glass's valence edge passes over one filled level for every 20 anions, which in oxides usually puts it 0.2 to 0.7 eV under the highest, and with nitrogen can put it further. Its conduction edge passes over up to as many empty levels that are spread over fewer than ten atoms.", "notes_on_the_results": {"caveats": ["The channel has next to no gap in this calculation, and any that the real one has would lower the barrier for electrons."], "why_null": "Most of this design's stacks have no gap, so charge can cross their interfaces and pin the line-up. The mean barriers are left null, as are those of each stack with no gap."}, "run_times": ["r²SCAN and HSE06 on the channel's crystal in our DFT code (8 atoms): 55 s on 16 vCPUs (Intel Xeon).", "melt, quench and vibrations of the glass with PET-MAD, 6 runs (107 atoms): 1,302 to 2,799 s each on 4 vCPUs (AMD EPYC, Intel Xeon).", "r²SCAN relaxation of the glass in our DFT code, 6 runs (107 atoms): 359 to 962 s each on 16 vCPUs (AMD EPYC).", "levels of the glass in our DFT code, once with HSE06 and twice with dielectric-dependent PBE0, 6 runs (107 atoms): 219 to 554 s each on 16 vCPUs (AMD EPYC, Intel Xeon).", "melt and quench of the insulator on the channel with PET-MAD, 10 runs (238 atoms): 815 to 1,969 s each on 16 vCPUs (AMD EPYC, Intel Xeon).", "r²SCAN relaxation of the stack in our DFT code, 10 runs (238 atoms): 345 to 778 s each on 16 vCPUs (AMD EPYC, Intel Xeon)."]}